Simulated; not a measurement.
{"formula": "NbO2F", "space_group": "P-1", "property": "Bader charges", "method": {"name": "r²SCAN, with Bader's analysis of the density", "program": "our DFT code", "known_error": "In our tests on over 100 crystals, our DFT code's and VASP's mean charges of an element differed by 0.01 e in the median, and by about 0.3 e at most, in perchlorates, where our DFT code's match a calculation with all the electrons."}, "notes": ["Sites are numbered by element in the order of the structure's list, and are given only where an element's atoms differ by 0.05 e or more.", "A Bader charge is not an oxidation state: in a salt it's usually smaller, and in an alloy it also counts how the atoms share the space.", "Our own script averages the atoms' charges, and gives any maximum of the density on a bond between two like atoms of a non-metal or metalloid to those atoms.", "The remaining notes are on the crystal's structure and ground state.", "The gap in r²SCAN is typically 20 to 30% too narrow, by our tests."], "values": {"mean_charges_e": {"Nb": 2.97, "O": -1.12, "F": -0.74}, "charges_of_unlike_sites_e": {"Nb1": 2.94, "Nb2": 2.99, "Nb3": 2.98}, "mean_basin_volumes_Å3": {"Nb": 9.2, "O": 16.6, "F": 15.0}}, "structure": {"cell": {"a": 5.472, "b": 5.577, "c": 13.614, "alpha": 87.02, "beta": 88.96, "gamma": 61.5}, "sites": [["Nb", "2i", 0.1235, 0.2064, 0.917], ["Nb", "2i", 0.1787, 0.1608, 0.4166], ["Nb", "2i", 0.4712, 0.5158, 0.7508], ["O", "1a", 0, 0, 0], ["O", "1b", 0, 0, 0.5], ["O", "1c", 0, 0.5, 0], ["O", "1f", 0.5, 0, 0.5], ["O", "2i", 0.1613, 0.6618, 0.1702], ["O", "2i", 0.1624, 0.6752, 0.6692], ["O", "2i", 0.324, 0.345, 0.3353], ["O", "2i", 0.3624, 0.3035, 0.8315], ["F", "1d", 0.5, 0, 0], ["F", "1g", 0, 0.5, 0.5], ["F", "2i", 0.3409, 0.8287, 0.336], ["F", "2i", 0.3336, 0.8254, 0.8371]], "relaxed_in": "r²SCAN", "starting_structure": "a calculated one from the Materials Project"}, "ground_state": {"method": "r²SCAN", "program": "our DFT code", "energy_above_hull_meV_per_atom": 95, "magnetic_order": "none"}, "notes_on_the_results": {"notes": ["The basins leave out 6% of the cell, where the density is under 0.001 electrons per bohr³.", "The remaining notes are on the crystal's structure and ground state.", "The crystal lies 95 meV per atom above another structure of this formula, one from our own calculations in space group P3_121."]}, "run_times": {"this_property": ["Our DFT code, r²SCAN single point with Bader charges (24 atoms, 140 k-points): 23 s on 16 vCPUs (Intel Xeon)."]}}